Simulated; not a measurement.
{"series": "Ions by the loss of Me from MMe3(NC4H8), in the gas", "what_changes": "the central atom, M", "about": "These values are gathered from the members' own records, and the series may have further members that aren't given here. A pair of members is compared in the methods that have both. The methods disagree on it if two put it in opposite orders, each by more than any stated margin, and it's otherwise too close to tell if one is within that margin. Signs are counted likewise. A percentage is null where the mean size is within the margin. Agreement between methods doesn't show that they're right.", "quantities": [{"quantity": "the threshold at 0 K of dissociative attachment, with the electron on what is lost, in eV", "methods_and_checks": ["A threshold is the least energy that an electron has to bring for the parts at rest, with no barrier or resonance calculated, and a negative one means that the step gives out energy. Single points in PySCF, in a triple-zeta basis with diffuse functions (quadruple zeta for CCSD(T)), on ωB97X-D3(BJ) structures, with a shared spin–orbit shift and, unless the value is vertical, zero-point energy. A member may never have been made. Each ion has the lowest form that any start reached. Other isomers weren't searched for, and may lie lower. Thresholds of attachment aren't checked against measurements."], "members": [{"member": "e⁻ + SiMe3(NC4H8) → SiMe2(NC4H8) + CH3⁻", "ωB97M-V": 3.9, "PBE0-D3(BJ)": 3.78, "r²SCAN-D4": 3.66, "B2GP-PLYP-D3(BJ)": 3.82, "CCSD(T)": 3.81}, {"member": "e⁻ + GeMe3(NC4H8) → GeMe2(NC4H8) + CH3⁻", "ωB97M-V": 3.27, "PBE0-D3(BJ)": 3.26, "r²SCAN-D4": 3.12, "B2GP-PLYP-D3(BJ)": 3.31}, {"member": "e⁻ + SnMe3(NC4H8) → SnMe2(NC4H8) + CH3⁻", "ωB97M-V": 2.8, "PBE0-D3(BJ)": 2.79, "r²SCAN-D4": 2.61, "B2GP-PLYP-D3(BJ)": 2.81}], "agreement": {"margin": 0.05, "all methods": {"on_each_member's_sign": {"agree": 3, "disagree": 0}, "on_each_pair's_order": {"agree": 3, "disagree": 0}}, "PBE0-D3(BJ) against ωB97M-V": {"on_each_member's_sign": {"agree": 3, "disagree": 0}, "on_each_pair's_order": {"agree": 3, "disagree": 0}, "mean_difference": -0.0467, "mean_absolute_difference_as_percent_of_the_mean_size": 1.4, "mean_absolute_difference_in_changes_between_members_as_percent_of_their_mean_size": 10.0}, "r²SCAN-D4 against ωB97M-V": {"on_each_member's_sign": {"agree": 3, "disagree": 0}, "on_each_pair's_order": {"agree": 3, "disagree": 0}, "mean_difference": -0.193, "mean_absolute_difference_as_percent_of_the_mean_size": 5.8, "mean_absolute_difference_in_changes_between_members_as_percent_of_their_mean_size": 8.2}, "B2GP-PLYP-D3(BJ) against ωB97M-V": {"on_each_member's_sign": {"agree": 3, "disagree": 0}, "on_each_pair's_order": {"agree": 3, "disagree": 0}, "mean_difference": -0.01, "mean_absolute_difference_as_percent_of_the_mean_size": 1.3, "mean_absolute_difference_in_changes_between_members_as_percent_of_their_mean_size": 10.9}}}, {"quantity": "the threshold at 0 K of dissociative ionisation, in eV", "methods_and_checks": ["A threshold is the least energy that an electron has to bring for the parts at rest, with no barrier or resonance calculated, and a negative one means that the step gives out energy. Single points in PySCF, in a triple-zeta basis with diffuse functions (quadruple zeta for CCSD(T)), on ωB97X-D3(BJ) structures, with a shared spin–orbit shift and, unless the value is vertical, zero-point energy. A member may never have been made. Each ion has the lowest form that any start reached. Other isomers weren't searched for, and may lie lower. The check that follows covers only the members that are marked as within it. On 16 measured thresholds of dissociative ionisation (of halomethanes, three hydrides and three carbonyls), ωB97M-V is off by a mean of 0.25 eV (2.1%), which passes the limit of 3% that was set beforehand, as do its trends."], "members": [{"member": "e⁻ + SiMe3(NC4H8) → SiMe2(NC4H8)⁺ + CH3 + 2 e⁻", "ωB97M-V": 9.12, "PBE0-D3(BJ)": 9.05, "r²SCAN-D4": 8.91, "B2GP-PLYP-D3(BJ)": 9.0, "CCSD(T)": 9.17}, {"member": "e⁻ + GeMe3(NC4H8) → GeMe2(NC4H8)⁺ + CH3 + 2 e⁻", "ωB97M-V": 8.88, "PBE0-D3(BJ)": 8.76, "r²SCAN-D4": 8.63, "B2GP-PLYP-D3(BJ)": 8.76}, {"member": "e⁻ + SnMe3(NC4H8) → SnMe2(NC4H8)⁺ + CH3 + 2 e⁻", "ωB97M-V": 8.77, "PBE0-D3(BJ)": 8.61, "r²SCAN-D4": 8.47, "B2GP-PLYP-D3(BJ)": 8.6}], "agreement": {"margin": 0.05, "all methods": {"on_each_member's_sign": {"agree": 3, "disagree": 0}, "on_each_pair's_order": {"agree": 3, "disagree": 0}}, "PBE0-D3(BJ) against ωB97M-V": {"on_each_member's_sign": {"agree": 3, "disagree": 0}, "on_each_pair's_order": {"agree": 3, "disagree": 0}, "mean_difference": -0.117, "mean_absolute_difference_as_percent_of_the_mean_size": 1.3, "mean_absolute_difference_in_changes_between_members_as_percent_of_their_mean_size": 25.7}, "r²SCAN-D4 against ωB97M-V": {"on_each_member's_sign": {"agree": 3, "disagree": 0}, "on_each_pair's_order": {"agree": 3, "disagree": 0}, "mean_difference": -0.253, "mean_absolute_difference_as_percent_of_the_mean_size": 2.8, "mean_absolute_difference_in_changes_between_members_as_percent_of_their_mean_size": 25.7}, "B2GP-PLYP-D3(BJ) against ωB97M-V": {"on_each_member's_sign": {"agree": 3, "disagree": 0}, "on_each_pair's_order": {"agree": 3, "disagree": 0}, "mean_difference": -0.137, "mean_absolute_difference_as_percent_of_the_mean_size": 1.5, "mean_absolute_difference_in_changes_between_members_as_percent_of_their_mean_size": 14.3}}}, {"quantity": "the threshold at 0 K of dissociative attachment, with the electron on what remains, in eV", "methods_and_checks": ["A threshold is the least energy that an electron has to bring for the parts at rest, with no barrier or resonance calculated, and a negative one means that the step gives out energy. Single points in PySCF, in a triple-zeta basis with diffuse functions (quadruple zeta for CCSD(T)), on ωB97X-D3(BJ) structures, with a shared spin–orbit shift and, unless the value is vertical, zero-point energy. A member may never have been made. Each ion has the lowest form that any start reached. Other isomers weren't searched for, and may lie lower. Thresholds of attachment aren't checked against measurements."], "members": [{"member": "e⁻ + SiMe3(NC4H8) → SiMe2(NC4H8)⁻ + CH3", "ωB97M-V": 3.03, "PBE0-D3(BJ)": 3.0, "r²SCAN-D4": 2.86, "B2GP-PLYP-D3(BJ)": 3.01, "CCSD(T)": 2.95}, {"member": "e⁻ + GeMe3(NC4H8) → GeMe2(NC4H8)⁻ + CH3", "ωB97M-V": 1.94, "PBE0-D3(BJ)": 1.96, "r²SCAN-D4": 1.72, "B2GP-PLYP-D3(BJ)": 1.95}, {"member": "e⁻ + SnMe3(NC4H8) → SnMe2(NC4H8)⁻ + CH3", "ωB97M-V": 1.11, "PBE0-D3(BJ)": 1.11, "r²SCAN-D4": 0.85, "B2GP-PLYP-D3(BJ)": 1.05}], "agreement": {"margin": 0.05, "all methods": {"on_each_member's_sign": {"agree": 3, "disagree": 0}, "on_each_pair's_order": {"agree": 3, "disagree": 0}}, "PBE0-D3(BJ) against ωB97M-V": {"on_each_member's_sign": {"agree": 3, "disagree": 0}, "on_each_pair's_order": {"agree": 3, "disagree": 0}, "mean_difference": -0.00333, "mean_absolute_difference_as_percent_of_the_mean_size": 0.8, "mean_absolute_difference_in_changes_between_members_as_percent_of_their_mean_size": 2.6}, "r²SCAN-D4 against ωB97M-V": {"on_each_member's_sign": {"agree": 3, "disagree": 0}, "on_each_pair's_order": {"agree": 3, "disagree": 0}, "mean_difference": -0.217, "mean_absolute_difference_as_percent_of_the_mean_size": 10.7, "mean_absolute_difference_in_changes_between_members_as_percent_of_their_mean_size": 4.7}, "B2GP-PLYP-D3(BJ) against ωB97M-V": {"on_each_member's_sign": {"agree": 3, "disagree": 0}, "on_each_pair's_order": {"agree": 3, "disagree": 0}, "mean_difference": -0.0233, "mean_absolute_difference_as_percent_of_the_mean_size": 1.5, "mean_absolute_difference_in_changes_between_members_as_percent_of_their_mean_size": 3.6}}}]}